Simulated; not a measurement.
{"formula": "Ba2Au3Ga4Ge", "space_group": "P-4m2", "property": "optical response and colour of a metal", "method": {"name": "r²SCAN", "program": "dft", "known_error": "In our tests on 21 metals, its reflectance near 633 nm missed the measured one by 4 percentage points in the median, but by 19 to 28 in copper, TiN and AuAl₂, and in an earlier test by 38 in VN."}, "notes": ["The spectrum is that of independent particles, without local fields or spin–orbit coupling. The free electrons' damping isn't calculated, but taken as 0.1 eV. The transitions between bands are smeared by 0.1 eV, and their lifetimes, which would smooth peaks and dips, are left out.", "A reflectance is a flat surface's at normal incidence, and the colour is that of its mirror reflection in daylight. They and ε are means over polarisations. The film is free-standing and has that mean ε, and the sunlight is AM1.5G. The sphere is far smaller than the wavelength, and a value for a range is a mean over photon energy.", "r²SCAN puts the filled d bands of Au too high, so any transitions from them begin too low, in a true metal by some tenths of an eV.", "The lowest plasmon is taken as the first energy at which ε₁ rises through zero with an ε₂ under 2, or under 5 if that zero is sharp. The strongest peak of energy loss can lie far higher. Over 8 eV ε₁ often grazes zero, so the plasmon can be many eV wide, and another zero could have counted. Its energy hasn't been tested against measurement."], "values": {"unscreened_plasma_energy_of_free_electrons_eV": 3.87, "least_unscreened_plasma_energy_over_polarisations_eV": 2.15, "polarisation_of_plasmon_and_onset": "across c", "lowest_plasmon_eV": 11.45, "interband_onset_eV": null, "reflectance_percent": {"450 nm": 54, "550 nm": 57, "633 nm": 61, "650 nm": 61}, "permittivity_at_633_nm": {"ε1": -7.1, "ε2": 18}, "interband_ε2": {"0.5 eV": 82, "0.75 eV": 67, "1 eV": 36, "1.25 eV": 32, "1.5 eV": 26, "2 eV": 17, "3 eV": 11, "5 eV": 5.6}, "plasmonic_quality_−ε1/ε2_at_633_nm": 0.4, "colour_CIELAB": {"L*": 81, "a*": 0, "b*": 4, "C*": 4}, "sunlight_absorbed_by_an_opaque_piece_percent": 37, "daylight_through_a_10_nm_film_percent": 27, "width_of_hyperbolic_range_eV": 0.0, "absorption_of_a_small_sphere_in_water_um2_per_um3": {"400 to 700 nm": 19, "700 to 1350 nm": 4.8}, "mean_interband_ε2_from_800_to_2500_nm": 46}, "structure": {"cell": {"a": 4.618, "c": 10.664}, "sites": [["Ba", "2g", 0, 0.5, 0.2494], ["Au", "1a", 0, 0, 0], ["Au", "2g", 0, 0.5, 0.6233], ["Ga", "1c", 0.5, 0.5, 0.5], ["Ga", "1d", 0, 0, 0.5], ["Ga", "2g", 0, 0.5, 0.8709], ["Ge", "1b", 0.5, 0.5, 0]], "relaxed_in": "r²SCAN", "starting_structure": "a calculated one from the Alexandria database"}, "ground_state": {"method": "r²SCAN", "program": "dft", "energy_above_hull_meV_per_atom": 16, "magnetic_order": "none"}, "notes_on_the_results": {"notes": ["The free electrons' plasma energy is 3.87 eV (4.5 across c and 2.1 along c). The plasmon is given for light polarised across c, where the crystal conducts best. With the transitions between bands, the lowest plasmon lies at 11.45 eV, where that polarisation's ε₁ rises through zero and ε₂, with the free electrons' part, is 1.0.", "For light polarised across c, the ε₂ of the transitions between bands is already over 1 at 0.3 eV, the lowest energy that is looked at, so no onset is given. A clear window, in which it stays under 1 just above the plasmon, is looked for only where the plasmon lies under 5 eV.", "At 633 nm, by axis, ε is −9.9 + 19i across c and −1.6 + 17i along c. Depending on the polarisation, it reflects 65% across c and 53% along c, a contrast of 12 points.", "The absorption of a small sphere of it in water has no strong, clear peak between 0.5 and 5 eV, but rises to 80 μm² per μm³ by 5 eV. The sphere's plasmon needs ε₁ near −3.5 and a small ε₂.", "From 0.3 eV, the lowest energy that is looked at, to 0.74 eV, ε₁ is negative for one polarisation and positive for another, and that is the widest of several such stretches. But to count as hyperbolic it has to be larger in size than ε₂ in both, and no such range is 0.05 eV wide. Within that stretch it comes nearest at 0.46 eV, where ε is −55 + 110i across c and 28 + 75i along c."]}, "run_times": {"this_property": ["r²SCAN single point with independent-particle optics (10 atoms, 256 k-points, 128-point k-mesh for the optics, 149 bands, k·p interpolation between the k-points): 1.7 min on 4 vCPUs (AMD EPYC)."]}}